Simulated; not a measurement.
{"formula": "Sr5Sb3F", "space_group": "I4/mcm", "property": "spin–orbit splittings at the band edges", "method": {"name": "r²SCAN with spin–orbit coupling", "program": "dft", "known_error": "In our tests on 11 semiconductors with no atom heavier than tellurium, r²SCAN's split-off energies were typically 5% under the measured ones (in Carrier and Wei, arXiv:cond-mat/0403409), while its gaps are usually too narrow, and its spin splittings have had only one test against measurement (Sakano et al., arXiv:1205.3005)."}, "notes": ["The bands, and so the gap, were made self-consistent with spin–orbit coupling, with no atom moved.", "The crystal has an inversion, which with time reversal keeps every level twofold, so no band's spins are split.", "Coordinates of k are in the reciprocal axes of the conventional cell.", "The remaining notes are on the crystal's structure and ground state.", "Without spin–orbit coupling, a narrow gap in r²SCAN+rVV10 of a compound of Sb, Te, Hg or Tl can be too wide as well as too narrow.", "With spin–orbit coupling a gap in r²SCAN+rVV10 is usually too narrow, so it needn't be nearer the real one than the gap without."], "caution": "Some of these results are doubtful; see the notes after them.", "structure": {"cell": {"a": 8.93, "c": 14.608}, "sites": [["Sr", "4c", 0, 0, 0], ["Sr", "16l", 0.1497, 0.6497, 0.1412], ["Sb", "4a", 0, 0, 0.25], ["Sb", "8h", 0.3454, 0.8454, 0], ["F", "4b", 0, 0.5, 0.25]], "relaxed_in": "r²SCAN+rVV10", "starting_structure": "a guess, made by putting other elements into another crystal's structure, and relaxing or resizing it with learned potentials"}, "values": {"r²SCAN_gap_without_the_coupling_eV": 0.99, "r²SCAN_gap_with_the_coupling_eV": 0.82, "valence_top_at": "Γ", "conduction_bottom_at": "near k = (0.49, 0.49, 0)", "valence_spin_splitting_meV": 0, "valence_spin_splitting_coefficient_α_eV_Å": 0, "conduction_spin_splitting_meV": 0, "conduction_spin_splitting_coefficient_α_eV_Å": 0}, "ground_state": {"method": "r²SCAN+rVV10", "program": "dft", "energy_above_hull_meV_per_atom": 0, "magnetic_order": "none"}, "notes_on_the_results": {"notes": ["Without the coupling, the valence edge at Γ has three levels within 543 meV. With it, the second pair of levels there lies 254 meV lower than the first, and the third 788 meV lower. The closest fit to one threefold level has a split-off energy of 443 meV. That doesn't count as a value, since levels so far apart may be unrelated, and fit by chance.", "Without the coupling, the conduction edge isn't a threefold level that lies clear of the other bands, so it gets no split-off energy."]}, "run_times": {"this_property": ["r²SCAN single point, 2 runs (18 atoms): 16 s (16 k-points) and 25 s (75 k-points) on 4 vCPUs (AMD EPYC).", "r²SCAN single point with band energies (18 atoms, 16 k-points, bands at 37 k-points): 14 s on 16 vCPUs (AMD EPYC).", "r²SCAN single point with band energies (18 atoms, 16 k-points, bands at 14 k-points): 20 s on 4 vCPUs (AMD EPYC).", "r²SCAN+SOC single point with band energies (18 atoms, 16 k-points, with a search for the band edges over many further k-points): 40 s on 16 vCPUs (AMD EPYC).", "Together these used 18 vCPU-minutes."]}}